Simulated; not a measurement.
{"formula": "Pd4Zn3Al2", "space_group": "C2/m", "property": "Bader charges", "method": {"name": "r²SCAN, with Bader's analysis of the density", "program": "our DFT code", "known_error": "In our tests on over 100 crystals, our DFT code's and VASP's mean charges of an element differed by 0.01 e in the median, and by about 0.3 e at most, in perchlorates, where our DFT code's match a calculation with all the electrons."}, "notes": ["Sites are numbered by element in the order of the structure's list, and are given only where an element's atoms differ by 0.05 e or more.", "A Bader charge is not an oxidation state: in a salt it's usually smaller, and in an alloy it also counts how the atoms share the space.", "Our own script averages the atoms' charges, and gives any maximum of the density on a bond between two like atoms of a non-metal or metalloid to those atoms.", "Electrons between the atoms, as in an electride, count as an atom's unless the density has a maximum there."], "values": {"mean_charges_e": {"Pd": -1.1, "Zn": 0.29, "Al": 1.76}, "charges_of_unlike_sites_e": {"Zn1": 0.4, "Zn2": 0.23}, "mean_basin_volumes_Å3": {"Pd": 19.1, "Zn": 12.2, "Al": 7.0}}, "structure": {"cell": {"a": 7.955, "b": 3.984, "c": 8.122, "beta": 99.72}, "sites": [["Pd", "4i", 0.019, 0, 0.325], ["Pd", "4i", 0.3299, 0, 0.1148], ["Zn", "2a", 0, 0, 0], ["Zn", "4i", 0.3425, 0, 0.4479], ["Al", "4i", 0.3264, 0, 0.7852]], "relaxed_in": "r²SCAN", "starting_structure": "a calculated one from the Alexandria database"}, "ground_state": {"method": "r²SCAN", "program": "our DFT code", "energy_above_hull_meV_per_atom": 38, "magnetic_order": "none"}, "run_times": {"this_property": ["Our DFT code, r²SCAN single point with Bader charges (9 atoms, 768 k-points): 21 s on 16 vCPUs (Intel Xeon)."]}}